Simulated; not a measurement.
{"series": "On the (10-14) face of a dichloride of the CdCl₂ type, a metal atom takes 2 hfac in exchange for the surface's halide", "what_changes": "the compound", "about": "These values are gathered from the members' own records, and the series may have further members that aren't given here. A pair of members is compared in the methods that have both. The methods disagree on it if two put it in opposite orders, each by more than any stated margin, and it's otherwise too close to tell if one is within that margin. Signs are counted likewise. A percentage is null where the mean size is within the margin. Agreement between methods doesn't show that they're right.", "quantities": [{"quantity": "the energy to take up the last ligand from its acid, in eV", "methods_and_checks": ["A model of a step in thermal atomic layer etching. Materials and reagents are varied systematically, so this pair needn't be a known or workable etch. Each value is the energy of its equation's right side less the left, so a large positive one is a very unfavourable step. What isn't in square brackets is a gas. Each gas is the one written molecule, though some would condense or form dimers, as those of Al and Ga do strongly. Plane-wave PAW DFT, with no zero-point terms. Learned potentials proposed the structures, r²SCAN+rVV10 converged them, and any other method is a single point on those. RPBE has no dispersion term, so can put a state that dispersion binds, as it does a large adsorbed molecule, far too high. This sort missed our check against the temperatures at which chlorosilanes and TiCl₄ begin to etch fluoride powders, which tests only an order. Over 17 cases, the energy of an atom's whole removal from one flat face in r²SCAN+rVV10 put 28 of 38 like pairs (74%) in the measured order, where the mark was 75% and chance gives 50%. Those cases rest on seven slabs, and no other ligand or sort of surface was tested. With two or more ligands on the atom, one search alone can miss a far lower form. "], "members": [{"member": "CoCl₂", "note": "[Co with 1 hfac] + Hhfac → [Co with 2 hfac] + HCl. hfac is hexafluoroacetylacetonate. HSE06-D3(BJ) is less sure here. Its own record lists a doubt.", "r²SCAN+rVV10": -0.01, "HSE06-D3(BJ)": 0.32, "rev-vdW-DF2": 0.16, "RPBE": 1.09, "ωB97M-V": 0.04}, {"member": "FeCl₂", "note": "[Fe with 1 hfac] + Hhfac → [Fe with 2 hfac] + HCl. With 2 hfac, a form with a ligand on a neighbouring atom may lie lower. hfac is hexafluoroacetylacetonate. HSE06-D3(BJ), RPBE and rev-vdW-DF2 are less sure here. Its own record lists a doubt.", "r²SCAN+rVV10": 0.04, "HSE06-D3(BJ)": 0.32, "rev-vdW-DF2": 0.13, "RPBE": 1.23}, {"member": "MgCl₂", "note": "[Mg with 1 hfac] + Hhfac → [Mg with 2 hfac] + HCl. hfac is hexafluoroacetylacetonate.", "r²SCAN+rVV10": -0.41, "HSE06-D3(BJ)": -0.18, "rev-vdW-DF2": -0.29, "RPBE": 0.47, "ωB97M-V": -0.39}, {"member": "MnCl₂", "note": "[Mn with 1 hfac] + Hhfac → [Mn with 2 hfac] + HCl. hfac is hexafluoroacetylacetonate.", "r²SCAN+rVV10": -0.08, "HSE06-D3(BJ)": 0.17, "rev-vdW-DF2": 0.05, "RPBE": 0.77, "ωB97M-V": -0.04}, {"member": "NiCl₂", "note": "[Ni with 1 hfac] + Hhfac → [Ni with 2 hfac] + HCl. With 2 hfac, a form with a ligand on a neighbouring atom may lie lower. hfac is hexafluoroacetylacetonate. HSE06-D3(BJ) is less sure here. Its own record lists a doubt.", "r²SCAN+rVV10": 0.05, "HSE06-D3(BJ)": 0.37, "rev-vdW-DF2": 0.34, "RPBE": 1.33, "ωB97M-V": 0.02}], "agreement": {"margin": 0.03, "all methods but RPBE": {"on_each_member's_sign": {"agree": 2, "disagree": 1, "too_close_to_tell": 2}, "on_each_pair's_order": {"agree": 7, "disagree": 0, "too_close_to_tell": 3}}, "all methods": {"on_each_member's_sign": {"agree": 1, "disagree": 2, "too_close_to_tell": 2}, "on_each_pair's_order": {"agree": 7, "disagree": 0, "too_close_to_tell": 3}}, "HSE06-D3(BJ) against r²SCAN+rVV10": {"on_each_member's_sign": {"agree": 3, "disagree": 1, "too_close_to_tell": 1}, "on_each_pair's_order": {"agree": 8, "disagree": 0, "too_close_to_tell": 2}, "mean_difference": 0.282, "mean_absolute_difference_as_percent_of_the_mean_size": 239.0, "mean_absolute_difference_in_changes_between_members_as_percent_of_their_mean_size": 26.0}, "rev-vdW-DF2 against r²SCAN+rVV10": {"on_each_member's_sign": {"agree": 3, "disagree": 1, "too_close_to_tell": 1}, "on_each_pair's_order": {"agree": 8, "disagree": 0, "too_close_to_tell": 2}, "mean_difference": 0.16, "mean_absolute_difference_as_percent_of_the_mean_size": 135.6, "mean_absolute_difference_in_changes_between_members_as_percent_of_their_mean_size": 43.3}, "ωB97M-V against r²SCAN+rVV10": {"on_each_member's_sign": {"agree": 2, "disagree": 0, "too_close_to_tell": 2}, "on_each_pair's_order": {"agree": 5, "disagree": 0, "too_close_to_tell": 1}, "mean_difference": 0.02, "mean_absolute_difference_as_percent_of_the_mean_size": 25.5, "mean_absolute_difference_in_changes_between_members_as_percent_of_their_mean_size": 17.9}, "RPBE against r²SCAN+rVV10": {"on_each_member's_sign": {"agree": 2, "disagree": 2, "too_close_to_tell": 1}, "on_each_pair's_order": {"agree": 9, "disagree": 0, "too_close_to_tell": 1}, "mean_difference": 1.06, "mean_absolute_difference_as_percent_of_the_mean_size": 898.3, "mean_absolute_difference_in_changes_between_members_as_percent_of_their_mean_size": 112.5}}}, {"quantity": "the energy for the atom to leave with its ligands, in eV", "methods_and_checks": ["A model of a step in thermal atomic layer etching. Materials and reagents are varied systematically, so this pair needn't be a known or workable etch. Each value is the energy of its equation's right side less the left, so a large positive one is a very unfavourable step. What isn't in square brackets is a gas. Each gas is the one written molecule, though some would condense or form dimers, as those of Al and Ga do strongly. Plane-wave PAW DFT, with no zero-point terms. Learned potentials proposed the structures, r²SCAN+rVV10 converged them, and any other method is a single point on those. RPBE has no dispersion term, so can put a state that dispersion binds, as it does a large adsorbed molecule, far too high. This sort missed our check against the temperatures at which chlorosilanes and TiCl₄ begin to etch fluoride powders, which tests only an order. Over 17 cases, the energy of an atom's whole removal from one flat face in r²SCAN+rVV10 put 28 of 38 like pairs (74%) in the measured order, where the mark was 75% and chance gives 50%. Those cases rest on seven slabs, and no other ligand or sort of surface was tested. With two or more ligands on the atom, one search alone can miss a far lower form. "], "members": [{"member": "CoCl₂", "note": "[Co with 2 hfac] → [vacancy] + Co(hfac)₂. In r²SCAN+rVV10 another spin of Co(hfac)₂ lies within 0.3 eV, which the other methods didn't calculate and may prefer. HSE06-D3(BJ) is less sure here. Its own record lists a doubt.", "r²SCAN+rVV10": 1.63, "HSE06-D3(BJ)": 1.45, "rev-vdW-DF2": 0.85, "RPBE": -1.57, "ωB97M-V": 2.01}, {"member": "FeCl₂", "note": "[Fe with 2 hfac] → [vacancy] + Fe(hfac)₂. With 2 hfac, a form with a ligand on a neighbouring atom may lie lower. HSE06-D3(BJ), RPBE and rev-vdW-DF2 are less sure here. Its own record lists a doubt.", "r²SCAN+rVV10": 1.21, "HSE06-D3(BJ)": 2.17, "rev-vdW-DF2": 0.19, "RPBE": -2.3}, {"member": "MgCl₂", "note": "[Mg with 2 hfac] → [vacancy] + Mg(hfac)₂.", "r²SCAN+rVV10": 2.31, "HSE06-D3(BJ)": 2.12, "rev-vdW-DF2": 1.91, "RPBE": -0.19, "ωB97M-V": 2.35}, {"member": "MnCl₂", "note": "[Mn with 2 hfac] → [vacancy] + Mn(hfac)₂.", "r²SCAN+rVV10": 2.15, "HSE06-D3(BJ)": 2.01, "rev-vdW-DF2": 1.55, "RPBE": -0.65, "ωB97M-V": 2.33}, {"member": "NiCl₂", "note": "[Ni with 2 hfac] → [vacancy] + Ni(hfac)₂. With 2 hfac, a form with a ligand on a neighbouring atom may lie lower. In r²SCAN+rVV10 another spin of Ni(hfac)₂ lies within 0.3 eV, which the other methods didn't calculate and may prefer. The Ni ion's spin changes, on which methods differ much. Its own record lists a doubt.", "r²SCAN+rVV10": 2.12, "HSE06-D3(BJ)": 1.91, "rev-vdW-DF2": 0.84, "RPBE": -1.45, "ωB97M-V": 2.5}], "agreement": {"margin": 0.03, "all methods but RPBE": {"on_each_member's_sign": {"agree": 5, "disagree": 0}, "on_each_pair's_order": {"agree": 2, "disagree": 6, "too_close_to_tell": 2}}, "all methods": {"on_each_member's_sign": {"agree": 0, "disagree": 5}, "on_each_pair's_order": {"agree": 2, "disagree": 6, "too_close_to_tell": 2}}, "HSE06-D3(BJ) against r²SCAN+rVV10": {"on_each_member's_sign": {"agree": 5, "disagree": 0}, "on_each_pair's_order": {"agree": 5, "disagree": 4, "too_close_to_tell": 1}, "mean_difference": 0.048, "mean_absolute_difference_as_percent_of_the_mean_size": 17.8, "mean_absolute_difference_in_changes_between_members_as_percent_of_their_mean_size": 87.9}, "rev-vdW-DF2 against r²SCAN+rVV10": {"on_each_member's_sign": {"agree": 5, "disagree": 0}, "on_each_pair's_order": {"agree": 8, "disagree": 0, "too_close_to_tell": 2}, "mean_difference": -0.816, "mean_absolute_difference_as_percent_of_the_mean_size": 43.3, "mean_absolute_difference_in_changes_between_members_as_percent_of_their_mean_size": 80.1}, "ωB97M-V against r²SCAN+rVV10": {"on_each_member's_sign": {"agree": 4, "disagree": 0}, "on_each_pair's_order": {"agree": 3, "disagree": 1, "too_close_to_tell": 2}, "mean_difference": 0.245, "mean_absolute_difference_as_percent_of_the_mean_size": 11.9, "mean_absolute_difference_in_changes_between_members_as_percent_of_their_mean_size": 58.9}, "RPBE against r²SCAN+rVV10": {"on_each_member's_sign": {"agree": 0, "disagree": 5}, "on_each_pair's_order": {"agree": 9, "disagree": 0, "too_close_to_tell": 1}, "mean_difference": -3.12, "mean_absolute_difference_as_percent_of_the_mean_size": 165.4, "mean_absolute_difference_in_changes_between_members_as_percent_of_their_mean_size": 104.8}}}, {"quantity": "the energy of the whole removal from this site, in eV", "methods_and_checks": ["A model of a step in thermal atomic layer etching. Materials and reagents are varied systematically, so this pair needn't be a known or workable etch. Each value is the energy of its equation's right side less the left, so a large positive one is a very unfavourable step. What isn't in square brackets is a gas. Each gas is the one written molecule, though some would condense or form dimers, as those of Al and Ga do strongly. Plane-wave PAW DFT, with no zero-point terms. Learned potentials proposed the structures, r²SCAN+rVV10 converged them, and any other method is a single point on those. RPBE has no dispersion term, so can put a state that dispersion binds, as it does a large adsorbed molecule, far too high. This sort missed our check against the temperatures at which chlorosilanes and TiCl₄ begin to etch fluoride powders, which tests only an order. Over 17 cases, the energy of an atom's whole removal from one flat face in r²SCAN+rVV10 put 28 of 38 like pairs (74%) in the measured order, where the mark was 75% and chance gives 50%. Those cases rest on seven slabs, and no other ligand or sort of surface was tested. With two or more ligands on the atom, one search alone can miss a far lower form. "], "members": [{"member": "CoCl₂", "note": "[surface] + 2 Hhfac → [vacancy] + Co(hfac)₂ + 2 HCl. In r²SCAN+rVV10 another spin of Co(hfac)₂ lies within 0.3 eV, which the other methods didn't calculate and may prefer. HSE06-D3(BJ) is less sure here. Its own record lists a doubt.", "r²SCAN+rVV10": 2.0, "HSE06-D3(BJ)": 2.33, "rev-vdW-DF2": 1.51, "RPBE": 0.58, "ωB97M-V": 2.37}, {"member": "FeCl₂", "note": "[surface] + 2 Hhfac → [vacancy] + Fe(hfac)₂ + 2 HCl. HSE06-D3(BJ), RPBE and rev-vdW-DF2 are less sure here. Its own record lists a doubt.", "r²SCAN+rVV10": 1.46, "HSE06-D3(BJ)": 2.94, "rev-vdW-DF2": 0.71, "RPBE": -0.21}, {"member": "MgCl₂", "note": "[surface] + 2 Hhfac → [vacancy] + Mg(hfac)₂ + 2 HCl.", "r²SCAN+rVV10": 1.91, "HSE06-D3(BJ)": 2.09, "rev-vdW-DF2": 1.7, "RPBE": 0.84, "ωB97M-V": 1.93}, {"member": "MnCl₂", "note": "[surface] + 2 Hhfac → [vacancy] + Mn(hfac)₂ + 2 HCl.", "r²SCAN+rVV10": 2.35, "HSE06-D3(BJ)": 2.63, "rev-vdW-DF2": 1.98, "RPBE": 1.03, "ωB97M-V": 2.54}, {"member": "NiCl₂", "note": "[surface] + 2 Hhfac → [vacancy] + Ni(hfac)₂ + 2 HCl. In r²SCAN+rVV10 another spin of Ni(hfac)₂ lies within 0.3 eV, which the other methods didn't calculate and may prefer. The Ni ion's spin changes, on which methods differ much. Its own record lists a doubt.", "r²SCAN+rVV10": 2.49, "HSE06-D3(BJ)": 2.82, "rev-vdW-DF2": 1.68, "RPBE": 0.92, "ωB97M-V": 2.83}], "agreement": {"margin": 0.03, "all methods but RPBE": {"on_each_member's_sign": {"agree": 5, "disagree": 0}, "on_each_pair's_order": {"agree": 3, "disagree": 6, "too_close_to_tell": 1}}, "all methods": {"on_each_member's_sign": {"agree": 4, "disagree": 1}, "on_each_pair's_order": {"agree": 3, "disagree": 6, "too_close_to_tell": 1}}, "HSE06-D3(BJ) against r²SCAN+rVV10": {"on_each_member's_sign": {"agree": 5, "disagree": 0}, "on_each_pair's_order": {"agree": 6, "disagree": 4}, "mean_difference": 0.52, "mean_absolute_difference_as_percent_of_the_mean_size": 25.5, "mean_absolute_difference_in_changes_between_members_as_percent_of_their_mean_size": 106.0}, "rev-vdW-DF2 against r²SCAN+rVV10": {"on_each_member's_sign": {"agree": 5, "disagree": 0}, "on_each_pair's_order": {"agree": 7, "disagree": 2, "too_close_to_tell": 1}, "mean_difference": -0.526, "mean_absolute_difference_as_percent_of_the_mean_size": 25.8, "mean_absolute_difference_in_changes_between_members_as_percent_of_their_mean_size": 63.2}, "ωB97M-V against r²SCAN+rVV10": {"on_each_member's_sign": {"agree": 4, "disagree": 0}, "on_each_pair's_order": {"agree": 6, "disagree": 0}, "mean_difference": 0.23, "mean_absolute_difference_as_percent_of_the_mean_size": 10.5, "mean_absolute_difference_in_changes_between_members_as_percent_of_their_mean_size": 57.4}, "RPBE against r²SCAN+rVV10": {"on_each_member's_sign": {"agree": 4, "disagree": 1}, "on_each_pair's_order": {"agree": 8, "disagree": 2}, "mean_difference": -1.41, "mean_absolute_difference_as_percent_of_the_mean_size": 69.0, "mean_absolute_difference_in_changes_between_members_as_percent_of_their_mean_size": 58.0}}}, {"quantity": "the energy of the whole removal from the bulk crystal, in eV", "methods_and_checks": ["A model of a step in thermal atomic layer etching. Materials and reagents are varied systematically, so this pair needn't be a known or workable etch. Each value is the energy of its equation's right side less the left, so a large positive one is a very unfavourable step. What isn't in square brackets is a gas. Each gas is the one written molecule, though some would condense or form dimers, as those of Al and Ga do strongly. Plane-wave PAW DFT, with no zero-point terms. Learned potentials proposed the structures, r²SCAN+rVV10 converged them, and any other method is a single point on those. RPBE has no dispersion term, so can put a state that dispersion binds, as it does a large adsorbed molecule, far too high. This sort missed our check against the temperatures at which chlorosilanes and TiCl₄ begin to etch fluoride powders, which tests only an order. Over 17 cases, the energy of an atom's whole removal from one flat face in r²SCAN+rVV10 put 28 of 38 like pairs (74%) in the measured order, where the mark was 75% and chance gives 50%. Those cases rest on seven slabs, and no other ligand or sort of surface was tested. With two or more ligands on the atom, one search alone can miss a far lower form. "], "members": [{"member": "CoCl₂", "note": "[Co's share of the crystal] + 2 Hhfac → Co(hfac)₂ + 2 HCl. In r²SCAN+rVV10 another spin of Co(hfac)₂ lies within 0.3 eV, which the other methods didn't calculate and may prefer. Its own record lists a doubt.", "r²SCAN+rVV10": 1.45, "HSE06-D3(BJ)": 1.66, "rev-vdW-DF2": 1.28, "RPBE": 0.47, "ωB97M-V": 1.64}, {"member": "FeCl₂", "note": "[Fe's share of the crystal] + 2 Hhfac → Fe(hfac)₂ + 2 HCl. Its own record lists a doubt.", "r²SCAN+rVV10": 1.2, "HSE06-D3(BJ)": 1.65, "rev-vdW-DF2": 1.08, "RPBE": 0.28}, {"member": "MgCl₂", "note": "[Mg's share of the crystal] + 2 Hhfac → Mg(hfac)₂ + 2 HCl.", "r²SCAN+rVV10": 1.23, "HSE06-D3(BJ)": 1.4, "rev-vdW-DF2": 1.05, "RPBE": 0.38, "ωB97M-V": 1.24}, {"member": "MnCl₂", "note": "[Mn's share of the crystal] + 2 Hhfac → Mn(hfac)₂ + 2 HCl.", "r²SCAN+rVV10": 1.83, "HSE06-D3(BJ)": 2.03, "rev-vdW-DF2": 1.57, "RPBE": 0.82, "ωB97M-V": 1.92}, {"member": "NiCl₂", "note": "[Ni's share of the crystal] + 2 Hhfac → Ni(hfac)₂ + 2 HCl. In r²SCAN+rVV10 another spin of Ni(hfac)₂ lies within 0.3 eV, which the other methods didn't calculate and may prefer. The Ni ion's spin changes, on which methods differ much. Its own record lists a doubt.", "r²SCAN+rVV10": 1.68, "HSE06-D3(BJ)": 2.08, "rev-vdW-DF2": 0.96, "RPBE": 0.42, "ωB97M-V": 1.99}], "agreement": {"margin": 0.03, "all methods but RPBE": {"on_each_member's_sign": {"agree": 5, "disagree": 0}, "on_each_pair's_order": {"agree": 4, "disagree": 4, "too_close_to_tell": 2}}, "all methods": {"on_each_member's_sign": {"agree": 5, "disagree": 0}, "on_each_pair's_order": {"agree": 4, "disagree": 5, "too_close_to_tell": 1}}, "HSE06-D3(BJ) against r²SCAN+rVV10": {"on_each_member's_sign": {"agree": 5, "disagree": 0}, "on_each_pair's_order": {"agree": 7, "disagree": 1, "too_close_to_tell": 2}, "mean_difference": 0.286, "mean_absolute_difference_as_percent_of_the_mean_size": 19.4, "mean_absolute_difference_in_changes_between_members_as_percent_of_their_mean_size": 44.4}, "rev-vdW-DF2 against r²SCAN+rVV10": {"on_each_member's_sign": {"agree": 5, "disagree": 0}, "on_each_pair's_order": {"agree": 6, "disagree": 3, "too_close_to_tell": 1}, "mean_difference": -0.29, "mean_absolute_difference_as_percent_of_the_mean_size": 19.6, "mean_absolute_difference_in_changes_between_members_as_percent_of_their_mean_size": 75.4}, "ωB97M-V against r²SCAN+rVV10": {"on_each_member's_sign": {"agree": 4, "disagree": 0}, "on_each_pair's_order": {"agree": 5, "disagree": 1}, "mean_difference": 0.15, "mean_absolute_difference_as_percent_of_the_mean_size": 9.7, "mean_absolute_difference_in_changes_between_members_as_percent_of_their_mean_size": 49.3}, "RPBE against r²SCAN+rVV10": {"on_each_member's_sign": {"agree": 5, "disagree": 0}, "on_each_pair's_order": {"agree": 8, "disagree": 1, "too_close_to_tell": 1}, "mean_difference": -1.0, "mean_absolute_difference_as_percent_of_the_mean_size": 67.9, "mean_absolute_difference_in_changes_between_members_as_percent_of_their_mean_size": 53.2}}}]}